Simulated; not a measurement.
{"formula": "Ca2NiRhSb2", "space_group": "Ibam", "property": "Bader charges", "method": {"name": "r²SCAN, with Bader's analysis of the density", "program": "our DFT code", "known_error": "In our tests on over 100 crystals, our DFT code's and VASP's mean charges of an element differed by 0.01 e in the median, and by about 0.3 e at most, in perchlorates, where our DFT code's match a calculation with all the electrons."}, "notes": ["A Bader charge is not an oxidation state: in a salt it's usually smaller, and in an alloy it also counts how the atoms share the space.", "Our own script averages the atoms' charges, and gives any maximum of the density on a bond between two like atoms of a non-metal or metalloid to those atoms.", "Electrons between the atoms, as in an electride, count as an atom's unless the density has a maximum there.", "The values leave out spin–orbit coupling."], "caution": "The crystal's structure or ground state is in some doubt; see the notes after the results.", "structure": {"cell": {"a": 6.185, "b": 13.973, "c": 6.235}, "sites": [["Ca", "8j", 0.2401, 0.346, 0], ["Ni", "4a", 0, 0, 0.25], ["Rh", "4b", 0.5, 0, 0.25], ["Sb", "8j", 0.2353, 0.1059, 0]], "relaxed_in": "r²SCAN", "starting_structure": "a calculated one from the Alexandria database"}, "values": {"mean_charges_e": {"Ca": 1.36, "Ni": -0.25, "Rh": -0.75, "Sb": -0.86}, "mean_basin_volumes_Å3": {"Ca": 14.7, "Ni": 15.1, "Rh": 20.6, "Sb": 34.8}}, "ground_state": {"method": "r²SCAN", "program": "our DFT code", "energy_above_hull_meV_per_atom": 75, "magnetic_order": "antiferromagnetic", "kind_of_order_is_decided_in_this_method": false}, "notes_on_the_results": {"notes": ["The remaining notes are on the crystal's structure and ground state.", "The magnetic order is undecided, since the lowest states are too close to rank with confidence. DFT often gives a metal weak moments that the real one lacks, so this one's may not be real."]}, "run_times": {"this_property": ["Our DFT code, r²SCAN single point with Bader charges (24 atoms, 240 k-points, spin-polarised): 2.0 min on 16 vCPUs (Intel Xeon)."]}}